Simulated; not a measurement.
{"formula": "C5H7NO5S", "space_group": "P2_1/c", "property": "spin–orbit splittings at the band edges", "method": {"name": "r²SCAN with spin–orbit coupling", "program": "dft", "known_error": "In our tests on 11 semiconductors with no atom heavier than tellurium, r²SCAN's split-off energies were typically 5% under the measured ones (in Carrier and Wei, arXiv:cond-mat/0403409), while its gaps are usually too narrow, and its spin splittings have had only one test against measurement (Sakano et al., arXiv:1205.3005)."}, "notes": ["The bands, and so the gap, were made self-consistent with spin–orbit coupling, with no atom moved.", "The crystal has an inversion, which with time reversal keeps every level twofold, so no band's spins are split.", "Coordinates of k are in the reciprocal axes of the conventional cell.", "The remaining notes are on the crystal's structure and ground state.", "In a crystal of molecules, the gap in r²SCAN+rVV10 was typically 35 to 45% narrower than by G₀W₀ in our tests."], "structure": {"cell": {"a": 8.031, "b": 5.339, "c": 17.304, "beta": 95.26}, "sites": [["C", "4e", 0.1548, 0.0516, 0.2392], ["C", "4e", 0.2304, 0.0331, 0.3217], ["C", "4e", 0.2417, 0.2168, 0.052], ["C", "4e", 0.313, 0.7253, 0.8281], ["C", "4e", 0.3183, 0.6833, 0.2464], ["H", "4e", 0.1085, 0.2498, 0.0386], ["H", "4e", 0.1331, 0.0596, 0.3608], ["H", "4e", 0.2354, 0.6419, 0.3566], ["H", "4e", 0.286, 0.2017, 0.608], ["H", "4e", 0.3145, 0.2131, 0.5063], ["H", "4e", 0.3229, 0.1828, 0.3309], ["H", "4e", 0.4372, 0.7262, 0.8585], ["O", "4e", 0.0552, 0.1972, 0.2084], ["O", "4e", 0.1642, 0.704, 0.6252], ["O", "4e", 0.1865, 0.7275, 0.4894], ["O", "4e", 0.378, 0.4943, 0.2224], ["O", "4e", 0.4478, 0.6624, 0.5759], ["N", "4e", 0.2295, 0.6402, 0.6993], ["S", "4e", 0.2753, 0.6071, 0.5546]], "relaxed_in": "r²SCAN+rVV10", "starting_structure": "a measured one from the Crystallography Open Database"}, "values": {"r²SCAN_gap_without_the_coupling_eV": 4.78, "r²SCAN_gap_with_the_coupling_eV": 4.78, "valence_top_at": "Γ", "conduction_bottom_at": "near k = (0.5, 0.46, 0)", "valence_spin_splitting_meV": 0, "valence_spin_splitting_coefficient_α_eV_Å": 0, "conduction_spin_splitting_meV": 0, "conduction_spin_splitting_coefficient_α_eV_Å": 0}, "ground_state": {"method": "r²SCAN+rVV10", "program": "dft", "energy_above_hull_meV_per_atom": 295, "magnetic_order": "none"}, "notes_on_the_results": {"notes": ["Without the coupling, neither edge is a threefold level that lies clear of the other bands, so no split-off energy is given.", "The remaining notes are on the crystal's structure and ground state.", "Another structure of this formula, in space group P2_1/c too, made of separate C₅H₆ON and HSO₄ groups, lies 139 meV per atom below the crystal."]}, "run_times": {"this_property": ["r²SCAN single point, 2 runs (76 atoms): 7 s (12 k-points) and 29 s (60 k-points) on 16 vCPUs (Intel Xeon).", "r²SCAN single point with band energies, 3 runs (76 atoms, 12 k-points): from 32 s (bands at 36 k-points) to 48 s (bands at 39 k-points) on 16 vCPUs (Intel Xeon), summing to 1.9 min.", "r²SCAN+SOC single point with band energies (76 atoms, 12 k-points, with a search for the band edges over many further k-points): 25 s on 16 vCPUs (Intel Xeon).", "Together these used 47 vCPU-minutes."]}}